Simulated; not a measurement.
{"formula": "HfTe2", "space_group": "P-3m1", "property": "sound speeds, the Debye temperature, and rough estimates of the thermal conductivity", "method": {"name": "Christoffel's equation for sound, starting from the crystal as relaxed in PBE+D3", "program": "dft", "run_in": "PBE+D3", "by_quantity": ["Debye temperature, longitudinal speed of sound, transverse speed of sound: PBE+D3, from the elastic constants"], "in_general": "The elastic constants, from strained cells in the ground state's own method, give the speeds and the Debye temperature. Cahill's model gives the conductivity of a glass, and Slack's formula a rough one for the crystal, with no scattering calculated and the anharmonicity guessed from Poisson's ratio. In our test on 51 measured crystals, with r²SCAN's elastic constants, Slack's was typically off by a factor of 2.6, either way. The ground state's own program gives the stresses. Our own scripts fit the elastic constants to them, and apply the published formulas."}, "values": {"longitudinal_sound_speed_of_a_polycrystal_in_km/s": 2.77, "shear_sound_speed_of_a_polycrystal_in_km/s": 1.71, "Debye_mean_of_the_sound_speeds_in_km/s": 1.86, "highest_sound_speed_in_any_direction_in_km/s": 3.11, "lowest_sound_speed_in_any_direction_in_km/s": 1.44, "acoustic_impedance_of_a_polycrystal_in_MRayl": 23.1, "Debye_temperature_from_the_elastic_constants_in_K": 180, "least_lattice_thermal_conductivity_at_300_K_by_Cahill's_model_in_W/(m_K)": 0.36, "lattice_thermal_conductivity_at_300_K_by_Slack's_formula_in_W/(m_K)": null}, "structure": {"cell": {"a": 3.891, "c": 6.576}, "sites": [["Hf", "1a", 0, 0, 0], ["Te", "2d", "1/3", "2/3", 0.2723]], "relaxed_in": "PBE+D3", "starting_structure": "a calculated one from the Materials Project"}, "notes_on_the_results": {"notes": ["Sound, from the elastic constants by the DFT code's PBE+D3: in a polycrystal 2.77 km/s lengthwise and 1.71 in shear, from a bulk modulus of 31.5 GPa, a shear modulus of 24.3 GPa and a density of 8.35 g/cm³. Its acoustic impedance is 23.1 MRayl.", "The three waves' speeds in km/s are 3.03, 2.06 and 1.44 along a; 2.48, 1.58 and 1.58 along c. Over all directions they range from 1.44 to 3.11.", "Debye temperature: 180 K, from a mean speed of 1.86 km/s, which is over the single crystal's directions and weights the slowest waves most.", "Cahill's model gives 0.36 W/(m K) at 300 K for the conductivity that its lattice would have as a glass, which is roughly the least that it could have.", "In PBE+D3 it is a metal, whose electrons carry and scatter heat, so Slack's estimate is left out."]}, "run_times": {"this_calculation": ["PBE+D3 relaxation in a fixed cell for the elastic constants, 4 runs (3 atoms, 3,971 k-points): from 65 s (4 steps) to 87 s (5 steps) on 16 vCPUs, summing to 5.1 min."]}}